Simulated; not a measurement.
{"formula": "CuP3O9", "space_group": "Cc", "property": "orbital make-up of the electronic states", "method": {"name": "r²SCAN, with Löwdin's projections of the states", "program": "our DFT code", "known_error": "In our tests on 61 crystals, our DFT code and VASP agreed within 0.05 eV on a centre and 1 point on a share nine times in ten, but another choice of orbitals often changes a share by 10 to 60% of itself, and typically moves a centre by 0.1 eV, or by 0.3 for an early metal's d and 0.7 for a metal's p."}, "notes": ["Our DFT code projects the states on free atoms' orbitals, made orthogonal by Löwdin's method, and our own script averages over energy, so counts and shares are approximate.", "A shell's centre is the mean energy of the middle 80% of its filled states, over all its element's atoms, and its marks are the means around their 10% and 90% points. Its count includes its share of the bonds, so a formally empty shell has one too.", "Energies are from the valence-band top, and states are counted down to −12 eV. A shell may have gaps between its marks, so its centre is a mean and needn't be a level. Weight in a distant band can pull a mark far out, and the centre too.", "The shares of the highest filled and the lowest empty state are means over any states that are degenerate with them. Those within 0.3 eV can differ, since a flatter band nearby can outweigh that state.", "The rest of the states lies in shells that aren't named, such as most elements' outer s, or in no orbital, as between the atoms. Most metals' empty p shells aren't projected on, so their neighbours' counts and shares take in part of that weight.", "The remaining notes are on the crystal's structure and ground state.", "r²SCAN can choose the wrong magnetic order, or give one to a crystal that really has none."], "caution": "Some of these results are doubtful; see the notes after them.", "values": {"filled_shells": {"Cu 3d": {"electrons_per_atom": 8.8, "centre_eV": -3.47, "lower_mark_eV": -6.0, "upper_mark_eV": -1.3}, "P 3p": {"electrons_per_atom": 1.1, "centre_eV": -6.0, "lower_mark_eV": -10.6, "upper_mark_eV": -1.8}, "O 2p": {"electrons_per_atom": 5.0, "centre_eV": -3.11, "lower_mark_eV": -7.7, "upper_mark_eV": -0.6}}, "shares_within_0.3_eV_of_the_valence_band_top_percent": {"O 2p": 91, "Cu 3d": 6, "P 3p": 1, "the rest": 2}, "shares_within_0.3_eV_of_the_conduction_band_bottom_percent": {"Cu 3d": 52, "O 2p": 39, "P 3p": 2, "the rest": 7}, "shares_of_the_highest_filled_state_percent": {"O 2p": 88, "Cu 3d": 10, "P 3p": 1, "the rest": 2}, "shares_of_the_lowest_empty_state_percent": {"Cu 3d": 59, "O 2p": 30, "P 3p": 3, "the rest": 9}, "other_spins_edge_below_the_valence_band_top_eV": 0.08, "other_spins_edge_above_the_conduction_band_bottom_eV": 5.29, "top_and_bottom_have_opposite_spins": true}, "structure": {"cell": {"a": 12.91, "b": 6.388, "c": 9.269, "beta": 126.81}, "sites": [["Cu", "4a", 0, 0.2398, 0], ["P", "4a", 0.1345, 0.1022, 0.8203], ["P", "4a", 0.2435, 0.4534, 0.7368], ["P", "4a", 0.3646, 0.086, 0.6791], ["O", "4a", 0.0211, 0.1115, 0.8257], ["O", "4a", 0.1211, 0.038, 0.1813], ["O", "4a", 0.1546, 0.4017, 0.0852], ["O", "4a", 0.1629, 0.3303, 0.7866], ["O", "4a", 0.2659, 0.0539, 0.01], ["O", "4a", 0.2802, 0.2855, 0.6477], ["O", "4a", 0.3584, 0.4602, 0.4103], ["O", "4a", 0.3975, 0.0235, 0.3444], ["O", "4a", 0.4754, 0.1461, 0.6769]], "relaxed_in": "r²SCAN", "starting_structure": "a calculated one from the Alexandria database"}, "ground_state": {"method": "r²SCAN", "program": "our DFT code", "energy_above_hull_meV_per_atom": 20, "magnetic_order": "ferromagnetic", "kind_of_order_is_decided_in_this_method": false}, "notes_on_the_results": {"notes": ["What a shell has below the lowest energy that is counted, as in the 2s bands of N, O and F, is left out, so its count can be short. That limit may run through a band here, so the marks and centres of P 3p may depend on it.", "The remaining notes are on the crystal's structure and ground state.", "The magnetic order is undecided, since the lowest states are too close to rank with confidence.", "The gap depends on the order: in r²SCAN and on the same k-points, another state, with opposed spins and no net moment, has a gap that is 0.15 eV wider.", "Without a U, the gap in r²SCAN of a compound with moments on an open d shell can be several times too narrow."]}, "run_times": {"this_property": ["Our DFT code, r²SCAN single point with density of states (26 atoms, 5×5×5 k-mesh, 10×10×10 k-mesh for the density of states, spin-polarised): 5.1 min on 16 vCPUs (AMD EPYC)."]}}